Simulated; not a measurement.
{"formula": "PrZnSbO", "space_group": "P4/nmm", "property": "infrared spectrum", "method": {"name": "r²SCAN, from the harmonic vibrations at Γ and the Born charges", "program": "our DFT code", "known_error": "In our tests of r²SCAN on 200 measured infrared and Raman lines of 41 crystals, half of the frequencies were within 1.6% and nine in ten within 7%, soft ones worst, but no intensity was compared with a measurement; none of those tests used our PAW files with 4f in the core."}, "notes": ["By symmetry, the optical modes are 2A1g + 2B1g + 4Eg, seen in Raman spectra alone; and 3A2u + 3Eu, seen in infrared spectra alone.", "Only a few kinds of bond are examined in naming a mode's motion, so it may also stretch others.", "The lines are at their harmonic, transverse frequencies. Stability away from Γ wasn't calculated. Intensities are areas, averaged over directions and for a mole of the formula as it's written. A relative one has the largest as 100, and is null where symmetry forbids the line. Brackets give the direction of the field that is absorbed. Only the main shares of the kinetic energy are given.", "The remaining notes are on the crystal's structure and ground state.", "Pr is calculated as trivalent, with its 4f electrons held in the core, so their moment and levels are left out. Its PAW file is pslibrary's, regenerated with an added f projector that was set by agreement with VASP.", "Pr's filled 4f level can really lie above the anions' bands, and narrow the gap greatly.", "The ground state's band edges weren't searched for again with spin–orbit coupling, so its gap with that may be too wide. The ground state's two gaps alone don't show whether spin–orbit coupling has inverted the bands.", "With spin–orbit coupling a gap in r²SCAN is usually too narrow, unless the bands are inverted, so it needn't be nearer the real one than the gap without.", "The ground state's values with spin–orbit coupling are our DFT code's without it, plus the changes that VASP finds in r²SCAN, since our DFT code can't add it with our PAW files that hold 4f electrons in the core."], "caution": "Some of these results are doubtful; see the notes after them.", "values": {"infrared_active_lines": 6, "strongest_line_cm-1": 320, "its_intensity_km_per_mol": 1591, "total_intensity_km_per_mol": 3323, "highest_polar_longitudinal_frequency_cm-1": 504, "lines": [{"frequency_cm-1": 54, "symmetry": "Eg", "relative_intensity": null, "raman_active": true, "kinetic_energy": "Sb 69%, Zn 28%"}, {"frequency_cm-1": 55, "symmetry": "Eu (⊥ c)", "relative_intensity": 1, "raman_active": false, "kinetic_energy": "Pr 49%, Zn 28%, Sb 19%"}, {"frequency_cm-1": 75, "symmetry": "A2u (∥ c)", "relative_intensity": 4, "raman_active": false, "kinetic_energy": "Pr 53%, Sb 34%"}, {"frequency_cm-1": 119, "symmetry": "B1g", "relative_intensity": null, "raman_active": true, "kinetic_energy": "Zn 100%"}, {"frequency_cm-1": 125, "symmetry": "Eg", "relative_intensity": null, "raman_active": true, "kinetic_energy": "Pr 96%"}, {"frequency_cm-1": 130, "symmetry": "Eu (⊥ c)", "relative_intensity": 23, "raman_active": false, "kinetic_energy": "Zn 53%, Sb 45%"}, {"frequency_cm-1": 146, "symmetry": "A1g", "relative_intensity": null, "raman_active": true, "kinetic_energy": "Sb 94%"}, {"frequency_cm-1": 155, "symmetry": "Eg", "relative_intensity": null, "raman_active": true, "kinetic_energy": "Zn 70%, Sb 30%"}, {"frequency_cm-1": 173, "symmetry": "A1g", "relative_intensity": null, "raman_active": true, "kinetic_energy": "Pr 94%"}, {"frequency_cm-1": 196, "symmetry": "A2u (∥ c)", "relative_intensity": 7, "raman_active": false, "kinetic_energy": "Zn 69%, Sb 29%"}, {"frequency_cm-1": 320, "symmetry": "Eu (⊥ c)", "relative_intensity": 100, "raman_active": false, "kinetic_energy": "O 91%", "motion": "stretches Pr–O"}, {"frequency_cm-1": 330, "symmetry": "B1g", "relative_intensity": null, "raman_active": true, "kinetic_energy": "O 100%", "motion": "stretches Pr–O"}, {"frequency_cm-1": 406, "symmetry": "A2u (∥ c)", "relative_intensity": 73, "raman_active": false, "kinetic_energy": "O 91%", "motion": "stretches Pr–O"}, {"frequency_cm-1": 436, "symmetry": "Eg", "relative_intensity": null, "raman_active": true, "kinetic_energy": "O 100%", "motion": "stretches Pr–O"}]}, "structure": {"origin_choice": 2, "cell": {"a": 4.198, "c": 9.61}, "sites": [["Pr", "2c", 0.25, 0.25, 0.3811], ["Zn", "2a", 0.75, 0.25, 0], ["Sb", "2c", 0.25, 0.25, 0.821], ["O", "2b", 0.75, 0.25, 0.5]], "relaxed_in": "r²SCAN", "starting_structure": "a calculated one from the Materials Project"}, "ground_state": {"method": "r²SCAN", "program": "our DFT code", "energy_above_hull_meV_per_atom": 0, "magnetic_order_without_4f_moments": "none"}, "notes_on_the_results": {"notes": ["The Born charges, as means over directions and each element's atoms, are 4.96 for Pr, 1.66 for Zn, −2.99 for Sb and −3.64 for O. A line's dipole needn't follow from the mean Born charges, since their principal values run from 0.89 to 2.05 for Zn and from −3.43 to −2.11 for Sb.", "Spin–orbit coupling more than halves the gap in r²SCAN, so these values, which leave it out, may be far off.", "The remaining notes are on the crystal's structure and ground state.", "Without spin–orbit coupling, a narrow gap in r²SCAN of a compound of Sb, Te, Hg or Tl can be too wide as well as too narrow."]}, "run_times": {"this_property": ["Our DFT code, r²SCAN DFPT Γ-point phonons, permittivity and Born charges with their ground state (8 atoms, 256 k-points, 1,024-point k-mesh for the field's response in a reduced basis, 2,048-point k-mesh for the sum of the electric susceptibility): 3.1 min on 16 vCPUs (AMD EPYC)."]}}